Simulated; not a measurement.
{"formula": "NaTi2SbO6", "space_group": "P4mm", "property": "relaxed structure and formation energy", "method": {"name": "r²SCAN", "program": "dft", "known_error": "On oxides and halides in our tests, it missed measured formation enthalpies by 0.07 eV per atom and volumes by 1% on average. Its competing phases and elements may have used any of our builds. Put on one zero, their energies agreed within 0.13 meV per atom in nine of ten, but about one magnetic run in fifty ended in another state."}, "notes": ["A learned potential took the relaxation's first steps, and DFT finished it. No distortion of lower symmetry was looked for, except any that an order of spins or orbitals brings, so the crystal may be unstable against one.", "The values with spin–orbit coupling rest on a further run, with no atom moved. All the others leave it out.", "The hull is built from a list of measured and predicted phases of these elements, in the same method. Most of those were relaxed by a learned potential and then loosely by DFT, which in a few left the potential's cell as it was.", "In our tests the cohesive energies of 22 transition metals missed by 0.4 eV per atom on average, and a compound carries its elements' errors in proportion.", "A label such as O1 counts that element's sites, in the structure's order.", "Our list of phases has no other structure of this formula, so none was compared.", "The gap in r²SCAN is typically 20 to 30% too narrow, by our tests."], "structure": {"cell": {"a": 5.346, "c": 4.468}, "sites": [["Na", "1a", 0, 0, 0], ["Ti", "2c", 0.5, 0, 0.4485], ["Sb", "1b", 0.5, 0.5, 0.0743], ["O", "2c", 0.5, 0, 0.83], ["O", "4d", 0.2602, 0.2602, 0.3252]], "relaxed_in": "r²SCAN", "before_relaxation": {"source": "a calculated one, made by putting other elements into a structure from the Materials Project or the Crystallography Open Database and relaxing it with the learned potential PET-OMat", "space_group": "P4mm", "cell": {"a": 5.367, "c": 4.681}, "sites": [["Na", "1a", 0, 0, 0], ["Ti", "2c", 0.5, 0, 0.4482], ["Sb", "1b", 0.5, 0.5, 0.0793], ["O", "2c", 0.5, 0, 0.8152], ["O", "4d", 0.2596, 0.2596, 0.3224]]}}, "values": {"formation_energy_eV_per_atom": -2.625, "energy_above_hull_meV_per_atom": 43, "cohesive_energy_eV_per_atom": 5.63, "band_gap_eV": 2.16, "gap_is_direct": false, "least_direct_gap_eV": 3.21, "density_g_per_cm3": 4.38, "volume_Å3_per_atom": 12.77, "magnetic_order": "none", "formation_energy_with_spin_orbit_eV_per_atom": -2.621, "band_gap_with_spin_orbit_eV": 2.16, "least_direct_gap_with_spin_orbit_eV": 3.19, "dimensions_of_bonding": 3, "is_polar": true, "nearest_neighbours_Å": {"Ti–O": 1.7, "Sb–O": 2.13, "Na–O": 2.45}, "neighbours": {"Na": "8 O (4 at 2.45 and 4 at 2.78 Å)", "Ti": "5 O (1 at 1.70 and 4 at 1.97 Å) [TiO₅ square pyramid]", "Sb": "8 O (4 at 2.13 and 4 at 2.89 Å)", "O1": "1 Ti at 1.70 Å, 2 Na at 2.78 Å and 2 Sb at 2.89 Å", "O2": "2 Ti at 1.97 Å, 1 Sb at 2.13 Å and 1 Na at 2.45 Å"}, "shortest_distances_of_other_pairs_Å": {"Ti–Sb": 3.15, "Na–Ti": 3.34, "Ti–Ti": 3.78, "Na–Sb": 3.79}, "lowest_mixture_of_other_formulas": [{"formula": "Na2Ti6O13", "space_group": "C2/m", "share_of_atoms": 0.6, "formation_energy_eV_per_atom": -3.157, "structure_is_from": "the Materials Project"}, {"formula": "NaSb5O8", "space_group": "P-1", "share_of_atoms": 0.28, "formation_energy_eV_per_atom": -1.486, "structure_is_from": "the Materials Project"}, {"formula": "Na4Ti5O12", "space_group": "P-3", "share_of_atoms": 0.12, "formation_energy_eV_per_atom": -2.984, "structure_is_from": "the Materials Project"}], "energy_above_that_mixture_meV_per_atom": 43}, "notes_on_the_results": {"notes": ["Through its 8 O, Na shares faces with 4 Sb, edges with 4 Ti, and corners with 4 Na and 4 Ti. Through its 5 O, Ti shares edges with 2 Na and 2 Sb, and corners with 2 Na, 4 Ti (Ti–O–Ti 147°) and 2 Sb. Through its 8 O, Sb shares faces with 4 Na, edges with 4 Ti, and corners with 4 Ti and 4 Sb.", "The formation energy is relative to bcc Na, ω-Ti (lower in r²SCAN than its usual form), rhombohedral Sb and O₂ molecules.", "No moments survive from a start with parallel spins.", "The band gap is indirect, from M to Γ. The least direct gap lies at M."]}, "run_times": {"relaxation_and_ground_state": ["r²SCAN single point, 2 runs (10 atoms): 12 s (72 k-points, spin-polarised) and 16 s (300 k-points) on 4 vCPUs (Intel Xeon).", "r²SCAN relaxation (10 atoms, 72 k-points, 7 steps): 17 s on 4 vCPUs (Intel Xeon).", "r²SCAN single point with band energies, 2 runs (10 atoms, 72 k-points): 6 s (bands at 6 k-points) and 7 s (bands at 55 k-points) on 4 vCPUs (Intel Xeon 6975P-C).", "r²SCAN single point (10 atoms, 48 k-points): 4 s on 4 vCPUs (Intel Xeon 6975P-C).", "r²SCAN+SOC single point with band energies (10 atoms, 48 k-points, bands at 11 k-points): 10 s on 4 vCPUs (Intel Xeon 6975P-C).", "Together these used 4.8 vCPU-minutes."]}}